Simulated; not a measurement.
{"formula": "InTiTe2", "space_group": "P-3m1", "property": "Bader charges", "method": {"name": "r²SCAN+rVV10, with Bader's analysis of the density", "program": "our DFT code", "known_error": "In our tests on over 100 crystals, our DFT code's and VASP's mean charges of an element differed by 0.01 e in the median, and by about 0.3 e at most, in perchlorates, where our DFT code's match a calculation with all the electrons."}, "notes": ["A Bader charge is not an oxidation state: in a salt it's usually smaller, and in an alloy it also counts how the atoms share the space.", "Our own script averages the atoms' charges, and gives any maximum of the density on a bond between two like atoms of a non-metal or metalloid to those atoms.", "Electrons between the atoms, as in an electride, count as an atom's unless the density has a maximum there.", "The values leave out spin–orbit coupling.", "The remaining notes are on the crystal's structure and ground state.", "r²SCAN+rVV10 can give a metal moments that are too large, or that the real one lacks, and can choose the wrong order."], "caution": "The crystal's structure or ground state is in some doubt; see the notes after the results.", "structure": {"cell": {"a": 3.925, "c": 8.34}, "sites": [["In", "1a", 0, 0, 0], ["Ti", "1b", 0, 0, 0.5], ["Te", "2d", "1/3", "2/3", 0.3016]], "relaxed_in": "r²SCAN+rVV10", "starting_structure": "a calculated one from the Alexandria database"}, "values": {"mean_charges_e": {"In": 0.49, "Ti": 1.43, "Te": -0.96}, "mean_basin_volumes_Å3": {"In": 28.6, "Ti": 11.7, "Te": 35.5}}, "ground_state": {"method": "r²SCAN+rVV10", "program": "our DFT code", "energy_above_hull_meV_per_atom": 80, "magnetic_order": "ferromagnetic", "kind_of_order_is_decided_in_this_method": false}, "notes_on_the_results": {"notes": ["The remaining notes are on the crystal's structure and ground state.", "The magnetic order is undecided, since the lowest states are too close to rank with confidence."]}, "run_times": {"this_property": ["Our DFT code, r²SCAN+rVV10 single point with Bader charges (4 atoms, 2,312 k-points, spin-polarised): 27 s on 16 vCPUs (AMD EPYC)."]}}